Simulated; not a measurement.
{"formula": "ZnSiAsP", "space_group": "Cc", "property": "infrared spectrum", "method": {"name": "r²SCAN, from the harmonic vibrations at Γ and the Born charges", "program": "dft", "known_error": "In our tests of r²SCAN on 200 measured infrared and Raman lines of 41 crystals, half of the frequencies were within 1.6% and nine in ten within 7%, soft ones worst, but no intensity was compared with a measurement."}, "notes": ["By symmetry, the optical modes are 10A′ + 11A″, seen in both Raman and infrared spectra.", "Only a few kinds of bond are examined in naming a mode's motion, so it may also stretch others.", "The lines are at their harmonic, transverse frequencies. Stability away from Γ wasn't calculated. Intensities are areas, averaged over directions and for a mole of the formula as it's written. A relative one has the largest as 100. Brackets give the direction of the field that is absorbed. Only the main shares of the kinetic energy are given.", "The remaining notes are on the crystal's structure and ground state.", "The gap in r²SCAN is typically 20 to 30% too narrow, by our tests."], "caution": "Some of these results are doubtful; see the notes after them.", "structure": {"cell": {"a": 7.771, "b": 7.766, "c": 6.576, "beta": 125.75}, "sites": [["Zn", "4a", 0, 0.1338, 0], ["Si", "4a", 0.0137, 0.3803, 0.4998], ["As", "4a", 0.1403, 0.1307, 0.7499], ["P", "4a", 0.1256, 0.3842, 0.2502]], "relaxed_in": "r²SCAN", "starting_structure": "a calculated one from the Open Quantum Materials Database"}, "values": {"infrared_active_lines": 21, "strongest_line_cm-1": 477, "its_intensity_km_per_mol": 272, "total_intensity_km_per_mol": 1075, "highest_polar_longitudinal_frequency_cm-1": 495, "lines": [{"frequency_cm-1": 93, "symmetry": "A″ (∥ b)", "relative_intensity": 0, "raman_active": true, "kinetic_energy": "Zn 58%, As 32%"}, {"frequency_cm-1": 94, "symmetry": "A′ (⊥ b)", "relative_intensity": 0, "raman_active": true, "kinetic_energy": "Zn 58%, As 28%"}, {"frequency_cm-1": 125, "symmetry": "A″ (∥ b)", "relative_intensity": 0, "raman_active": true, "kinetic_energy": "Zn 75%"}, {"frequency_cm-1": 130, "symmetry": "A′ (⊥ b)", "relative_intensity": 0, "raman_active": true, "kinetic_energy": "Zn 48%, As 30%, Si 16%"}, {"frequency_cm-1": 155, "symmetry": "A″ (∥ b)", "relative_intensity": 3, "raman_active": true, "kinetic_energy": "As 49%, Zn 25%, Si 18%"}, {"frequency_cm-1": 166, "symmetry": "A′ (⊥ b)", "relative_intensity": 4, "raman_active": true, "kinetic_energy": "Si 31%, P 29%, Zn 29%"}, {"frequency_cm-1": 212, "symmetry": "A′ (⊥ b)", "relative_intensity": 6, "raman_active": true, "kinetic_energy": "As 51%, Zn 41%"}, {"frequency_cm-1": 215, "symmetry": "A″ (∥ b)", "relative_intensity": 9, "raman_active": true, "kinetic_energy": "Zn 49%, As 42%"}, {"frequency_cm-1": 223, "symmetry": "A″ (∥ b)", "relative_intensity": 4, "raman_active": true, "kinetic_energy": "As 71%, Zn 26%"}, {"frequency_cm-1": 238, "symmetry": "A′ (⊥ b)", "relative_intensity": 17, "raman_active": true, "kinetic_energy": "As 59%, Zn 35%"}, {"frequency_cm-1": 281, "symmetry": "A′ (⊥ b)", "relative_intensity": 2, "raman_active": true, "kinetic_energy": "P 58%, Si 21%, As 15%"}, {"frequency_cm-1": 288, "symmetry": "A″ (∥ b)", "relative_intensity": 0, "raman_active": true, "kinetic_energy": "P 43%, As 31%, Si 16%"}, {"frequency_cm-1": 301, "symmetry": "A″ (∥ b)", "relative_intensity": 0, "raman_active": true, "kinetic_energy": "P 46%, Si 27%, Zn 16%"}, {"frequency_cm-1": 329, "symmetry": "A″ (∥ b)", "relative_intensity": 11, "raman_active": true, "kinetic_energy": "P 83%"}, {"frequency_cm-1": 332, "symmetry": "A′ (⊥ b)", "relative_intensity": 26, "raman_active": true, "kinetic_energy": "P 76%, Zn 18%"}, {"frequency_cm-1": 390, "symmetry": "A′ (⊥ b)", "relative_intensity": 53, "raman_active": true, "kinetic_energy": "Si 75%, As 21%", "motion": "stretches Si–As"}, {"frequency_cm-1": 400, "symmetry": "A″ (∥ b)", "relative_intensity": 9, "raman_active": true, "kinetic_energy": "Si 86%", "motion": "stretches Si–As"}, {"frequency_cm-1": 431, "symmetry": "A′ (⊥ b)", "relative_intensity": 57, "raman_active": true, "kinetic_energy": "Si 64%, P 32%", "motion": "stretches Si–P and Si–As"}, {"frequency_cm-1": 443, "symmetry": "A″ (∥ b)", "relative_intensity": 10, "raman_active": true, "kinetic_energy": "Si 56%, P 42%", "motion": "stretches Si–P"}, {"frequency_cm-1": 460, "symmetry": "A″ (∥ b)", "relative_intensity": 83, "raman_active": true, "kinetic_energy": "Si 60%, P 38%", "motion": "stretches Si–P"}, {"frequency_cm-1": 477, "symmetry": "A′ (⊥ b)", "relative_intensity": 100, "raman_active": true, "kinetic_energy": "Si 51%, P 49%", "motion": "stretches Si–P"}]}, "ground_state": {"method": "r²SCAN", "program": "dft", "energy_above_hull_meV_per_atom": 4, "magnetic_order": "none"}, "notes_on_the_results": {"notes": ["The second strongest line, at 460 cm⁻¹, is 83% as strong as the strongest, so a small error could make them change places.", "The Born charges, as means over directions and each element's atoms, are 1.71 for Zn, 2.03 for Si, −1.68 for As and −2.06 for P."]}, "run_times": {"this_property": ["r²SCAN DFPT Γ-point phonons, permittivity and Born charges with their ground state (8 atoms, 128 k-points, 432-point k-mesh for the density and further k-points of its own for the field's response): 75 s on 16 vCPUs (AMD EPYC)."]}}